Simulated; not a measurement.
{"formula": "La2InGaO6", "space_group": "P2_1/c", "property": "elastic stiffness", "method": {"name": "r²SCAN, from the stresses under strains of about 1% with the atoms relaxed, at 0 K", "program": "dft", "known_error": "In our tests of r²SCAN on semiconductors and insulators without moments, the bulk modulus was typically 6% from the measured one (167 crystals), and the shear modulus 4%, mostly too high (57)."}, "notes": ["The constants are the independent ones, in Voigt's notation, with x along a and y in the plane of a and b.", "The first three moduli are a polycrystal's, as Hill's means of Reuss's and Voigt's bounds, and they give the sound speeds and the Debye temperature. The hydrostatic bulk modulus is a single crystal's, in the limit of zero pressure. The minimum conductivity is Cahill's estimate of what vibrations alone would carry in the same solid fully disordered, at high temperature, and isn't the crystal's.", "An elastically stable crystal can still have unstable vibrations.", "The remaining notes are on the crystal's structure and ground state.", "The gap in r²SCAN is typically 20 to 30% too narrow, by our tests."], "structure": {"cell": {"a": 5.632, "b": 5.736, "c": 9.779, "beta": 124.8}, "sites": [["La", "4e", 0.2616, 0.0436, 0.7503], ["In", "2a", 0, 0, 0], ["Ga", "2d", 0.5, 0, 0.5], ["O", "4e", 0.1682, 0.0275, 0.2604], ["O", "4e", 0.2652, 0.6973, 0.048], ["O", "4e", 0.3551, 0.216, 0.051]], "relaxed_in": "r²SCAN", "starting_structure": "a calculated one from the Alexandria database"}, "values": {"bulk_modulus_GPa": 169, "shear_modulus_GPa": 71.7, "young_modulus_GPa": 188, "poisson_ratio": 0.31, "elastically_stable": true, "elastic_constants_GPa": {"C11": 278, "C12": 130, "C13": 131, "C22": 234, "C23": 119, "C33": 255, "C44": 90.5, "C55": 77.0, "C66": 67.3, "C15": 1.6, "C25": 8.2, "C35": -12.2, "C46": 7.2}, "density_g_per_cm3": 7.15, "hydrostatic_bulk_modulus_GPa": 168, "bulk_modulus_bounds_GPa": [168, 170], "shear_modulus_bounds_GPa": [70.5, 72.8], "universal_anisotropy_index": 0.17, "bulk_over_shear_modulus": 2.36, "young_moduli_along_x_y_z_GPa": [185, 155, 171], "linear_compressibilities_along_x_y_z_per_TPa": [1.53, 2.39, 2.02], "longitudinal_sound_speed_km_per_s": 6.08, "transverse_sound_speed_km_per_s": 3.17, "mean_sound_speed_km_per_s": 3.54, "debye_temperature_K": 449, "minimum_lattice_thermal_conductivity_W_per_m_K": 1.3}, "ground_state": {"method": "r²SCAN", "program": "dft", "energy_above_hull_meV_per_atom": 24, "magnetic_order": "none"}, "run_times": {"this_property": ["r²SCAN relaxation in a fixed cell for the elastic constants, 9 runs (20 atoms, 72 k-points): from 9 s (1 step) to 23 s (4 steps) on 16 vCPUs (AMD EPYC), summing to 2.6 min."]}}